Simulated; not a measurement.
{"formula": "Bi2PdO4", "space_group": "P4/ncc", "property": "band gap under pressure", "method": {"name": "r²SCAN, from cells of slightly less and more volume with the shape and atoms relaxed, at 0 K", "program": "dft", "known_error": "In our tests of r²SCAN on nine mostly stiff crystals without moments, the gap's dE/d ln V was on average 1.0 eV from the measured one and its dE/dP 7 meV per GPa, though a soft crystal's error per GPa can be many times that."}, "notes": ["The slopes leave out spin–orbit coupling, which can change them."], "caution": "Some of these results are doubtful; see the notes after them.", "values": {"gap_slope_with_pressure_meV_per_GPa": -0.2, "gap_slope_with_log_volume_eV": 0.01, "least_direct_gap_slope_with_log_volume_eV": -0.45, "hydrostatic_bulk_modulus_GPa": 55.3}, "structure": {"origin_choice": 2, "cell": {"a": 8.654, "c": 5.948}, "sites": [["Bi", "8f", 0.0787, 0.9213, 0.25], ["Pd", "4c", 0.25, 0.25, 0.0811], ["O", "16g", 0.0432, 0.1406, 0.0879]], "relaxed_in": "r²SCAN", "starting_structure": "a measured one from the Crystallography Open Database"}, "ground_state": {"method": "r²SCAN", "program": "dft", "energy_above_hull_meV_per_atom": 0, "band_gap_eV": 0.26, "band_gap_with_spin_orbit_eV": 0.25, "magnetic_order": "none"}, "notes_on_the_results": {"notes": ["With 1% less and more volume (steps of 0.01 in ln V), and the shape and atoms relaxed, the pressure changes by +0.57 and −0.53 GPa, which is a bulk modulus of 55.3 GPa. Each 1% of volume changes a by 0.36% and c by 0.28%.", "The r²SCAN gap changes by 0 meV when squeezed and by 0 meV when stretched, so dE/d ln V is 0.01 eV and dE/dP is −0.2 meV per GPa.", "The least direct gap changes by +4 meV when squeezed and by −4 meV when stretched, so its dE/d ln V is −0.45 eV and its dE/dP is 8.1 meV per GPa.", "A slope of under 1 eV in the volume is within the method's error, so even its sign is unsure.", "The remaining notes are on the crystal's structure and ground state.", "The ground state's band edges weren't searched for again with spin–orbit coupling, so its gap with that may be too wide.", "In r²SCAN, a gap as narrow as this crystal's is often half the real one, or less."]}, "run_times": {"this_property": ["r²SCAN relaxation in a fixed cell, 5 runs (28 atoms, 90 k-points): from 15 s (1 step) to 39 s (6 steps) on 16 vCPUs (AMD EPYC), summing to 2.1 min.", "r²SCAN single point with band energies, 3 runs (28 atoms, 54 k-points, bands at 57 k-points): 19 to 22 s each on 16 vCPUs (AMD EPYC), summing to 62 s.", "Together these used 50 vCPU-minutes."]}}